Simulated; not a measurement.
{"formula": "K2AuPO4", "space_group": "P2_1/m", "property": "spin–orbit splittings at the band edges", "method": {"name": "r²SCAN with spin–orbit coupling", "program": "dft", "known_error": "In our tests on 11 semiconductors with no atom heavier than tellurium, r²SCAN's split-off energies were typically 5% under the measured ones (in Carrier and Wei, arXiv:cond-mat/0403409), while its gaps are usually too narrow, and its spin splittings have had only one test against measurement (Sakano et al., arXiv:1205.3005)."}, "notes": ["The bands, and so the gap, were made self-consistent with spin–orbit coupling, with no atom moved.", "The crystal has an inversion, which with time reversal keeps every level twofold, so no band's spins are split.", "Coordinates of k are in the reciprocal axes of the conventional cell.", "The remaining notes are on the crystal's structure and ground state.", "In our tests on compounds of Rh, Ir, Pd, Pt or Au with oxygen or a halogen, the gap in r²SCAN was typically 30 to 50% narrower than HSE06's, which may itself be too wide."], "structure": {"cell": {"a": 6.176, "b": 5.863, "c": 7.507, "beta": 94.5}, "sites": [["K", "2e", 0.1967, 0.25, 0.5473], ["K", "2e", 0.5102, 0.25, 0.1647], ["Au", "2a", 0, 0, 0], ["P", "2e", 0.7159, 0.25, 0.7006], ["O", "2e", 0.519, 0.25, 0.8101], ["O", "2e", 0.6652, 0.25, 0.4998], ["O", "4f", 0.139, 0.532, 0.2535]], "relaxed_in": "r²SCAN", "starting_structure": "a guess, made by putting other elements into another crystal's structure, and relaxing or resizing it with learned potentials"}, "values": {"r²SCAN_gap_without_the_coupling_eV": 2.35, "r²SCAN_gap_with_the_coupling_eV": 2.28, "valence_top_at": "zone-boundary point k = (0, 0, 0.5)", "conduction_bottom_at": "Γ", "valence_spin_splitting_meV": 0, "valence_spin_splitting_coefficient_α_eV_Å": 0, "conduction_spin_splitting_meV": 0, "conduction_spin_splitting_coefficient_α_eV_Å": 0}, "ground_state": {"method": "r²SCAN", "program": "dft", "energy_above_hull_meV_per_atom": 0, "magnetic_order": "none"}, "notes_on_the_results": {"notes": ["Without the coupling, neither edge is a threefold level that lies clear of the other bands, so no split-off energy is given."]}, "run_times": {"this_property": ["r²SCAN+SOC single point with band energies (16 atoms, 36 k-points, with a search for the band edges over many further k-points): 16 s on 16 vCPUs (Intel Xeon)."]}}